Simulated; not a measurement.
{"formula": "Al4C3", "space_group": "R-3m", "property": "point defect", "of": {"defect": "Be on Al's site", "site": ["Al", "6c", 0, 0, 0.2935]}, "method": {"name": "HSE06 supercell at one k-point, with the atoms held where r²SCAN left them after a search in PBEsol, and corrected for its size", "program": "VASP 6.6.1, with our DFT code for the band gap and the permittivities, and pydefect 0.10.1 for the correction", "known_error": "Only two deep acceptors' levels were checked, which were 0.06 and 0.13 eV deeper than measured."}, "notes": ["Only the nearest neighbours are listed, so longer bonds may be left out.", "A shallow level's depth isn't the hybrid's own, since the model takes its mass and permittivity from the study in r²SCAN.", "The remaining notes are on the crystal's structure and ground state.", "The gap in r²SCAN is typically 20 to 30% too narrow, by our tests."], "caution": "Some of these results are doubtful; see the notes after them.", "values": {"host_band_gap_eV": 2.16, "stable_charges": [0, -1], "transition_levels": [{"charges": "0/-1", "above_valence_band_eV": 0.09, "below_conduction_band_eV": 2.07, "kind": "shallow acceptor"}]}, "structure": {"cell": {"a": 3.337, "c": 24.948}, "sites": [["Al", "6c", 0, 0, 0.1301], ["Al", "6c", 0, 0, 0.2935], ["C", "3a", 0, 0, 0], ["C", "6c", 0, 0, 0.2168]], "relaxed_in": "r²SCAN", "starting_structure": "a measured one from the Crystallography Open Database"}, "ground_state": {"method": "r²SCAN", "program": "our DFT code", "energy_above_hull_meV_per_atom": 0, "magnetic_order": "none"}, "notes_on_the_results": {"notes": ["Charges from +1 to −1 were calculated, in a supercell of 63 atoms whose images lie 9.8 Å apart. There, at one k-point, VASP relaxed seven defect structures with PBEsol, and then, with r²SCAN, the best at each charge that the defect held. A relaxation stops, often at its first step in the second functional, once it is predicted to gain under 4 meV more in the first or 8 meV in the second, and that gain is counted. One that runs out of steps may have up to 50 meV left. The size correction (after Kumagai and Oba) uses a static permittivity of 15.3 to 17.1 by axis. Of two sites it is on the one that is lowest at a charge of −1, by 0.44 eV in PBEsol. Its other charges were started only there, and on another site its levels may differ.", "VASP then ran HSE06 on two of the defect's structures and on the perfect cell, with the atoms held. Those are the states that were stable in r²SCAN or might become so, and the hybrid hasn't tested any other charge. The valence-band top is the perfect cell's highest level, moved by r²SCAN's step from its k-point to the true top, and the gap of 2.2 eV is HSE06's by our DFT code.", "As the Fermi level rises through the gap, the defect's charge goes from 0 to −1. (0/−1) is shallow: no deeper state of its hole was found, and a hydrogen-like model with a calculated band mass of 1.7 free-electron masses binds it by roughly 0.092 eV. No positive state was found to be stable in the gap.", "Counting from the valence-band top, the study from r²SCAN's energies, in the same gap, has (0/−1) shallow, about 0.092 eV from its own band's edge by a hydrogen-like model.", "At a charge of −1, it has 4 C at 1.76 to 2.25 Å, where Al had 4 C at 1.91 to 2.17 Å.", "In HSE06 some of the charge is in a band at a charge of 0, so that state is left out.", "These further numbers aren't settled. A state at a charge of 0 isn't counted, since some of the charge is in a band. If it is counted, then by HSE06's own states, at 0 and −1, (0/−1) lies 0.15 eV above the valence-band top. The energy of so spread a hole depends on the cell. At its one k-point, the perfect crystal's highest filled level lies 0.19 eV below the valence-band top, and the hole gains up to 0.18 eV by exchange with itself."]}, "run_times": {"this_property": ["Our DFT code, r²SCAN single point (7 atoms, 121 k-points): 3 s on 4 vCPUs (AMD EPYC).", "Our DFT code, HSE06 single point with band energies (7 atoms, 121 k-points, bands at 3 k-points): 17 s on 16 vCPUs (AMD EPYC).", "Our DFT code, r²SCAN single point with band energies (7 atoms, 432 k-points, bands at 4 k-points): 2 s on 4 vCPUs (AMD EPYC).", "Our DFT code, r²SCAN DFPT Γ-point phonons, permittivity and Born charges with their ground state (7 atoms, 256 k-points, 256-point k-mesh for the field's response in a reduced basis): 94 s on 16 vCPUs (Intel Xeon).", "pydefect, finite-size charge corrections, 8 runs: 2 to 3 s each on 4 vCPUs, summing to 17 s.", "Its runs, timed or not, include those on the perfect crystal, and the semilocal search for the defect's structures."]}}